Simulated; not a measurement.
{"formula": "K2TlSnCl5", "space_group": "Cmc2_1", "property": "orbital make-up of the electronic states", "method": {"name": "r²SCAN+rVV10, with Löwdin's projections of the states", "program": "our DFT code", "known_error": "In our tests on 61 crystals, our DFT code and VASP agreed within 0.05 eV on a centre and 1 point on a share nine times in ten, but another choice of orbitals often changes a share by 10 to 60% of itself, and typically moves a centre by 0.1 eV, or by 0.3 for an early metal's d and 0.7 for a metal's p."}, "notes": ["Our DFT code projects the states on free atoms' orbitals, made orthogonal by Löwdin's method, and our own script averages over energy, so counts and shares are approximate.", "A shell's centre is the mean energy of the middle 80% of its filled states, over all its element's atoms, and its marks are the means around their 10% and 90% points. Its count includes its share of the bonds, so a formally empty shell has one too.", "Energies are from the valence-band top, and states are counted down to −17 eV. A shell may have gaps between its marks, so its centre is a mean and needn't be a level. Weight in a distant band can pull a mark far out, and the centre too.", "The shares of the highest filled and the lowest empty state are means over any states that are degenerate with them. Those within 0.3 eV can differ, since a flatter band nearby can outweigh that state.", "The rest of the states lies in shells that aren't named, such as most elements' outer s, or in no orbital, as between the atoms. Most metals' empty p shells aren't projected on, so their neighbours' counts and shares take in part of that weight.", "These states are calculated without spin–orbit coupling, which would split Sn 5p and Tl 6p.", "The remaining notes are on the crystal's structure and ground state.", "Without spin–orbit coupling, the gap in r²SCAN+rVV10 of a halide of Tl or Pb is typically about 10% too narrow.", "With spin–orbit coupling a gap in r²SCAN+rVV10 is usually too narrow, so it needn't be nearer the real one than the gap without."], "caution": "The crystal's structure or ground state is in some doubt; see the notes after the results.", "structure": {"cell": {"a": 5.231, "b": 17.493, "c": 11.444}, "sites": [["K", "4a", 0, 0.1118, 0], ["K", "4a", 0, 0.1388, 0.3757], ["Tl", "4a", 0, 0.2152, 0.676], ["Sn", "4a", 0, 0.4555, 0.2222], ["Cl", "4a", 0, 0.0148, 0.7331], ["Cl", "4a", 0, 0.2891, 0.0168], ["Cl", "4a", 0, 0.3187, 0.346], ["Cl", "4a", 0, 0.3788, 0.6823], ["Cl", "4a", 0, 0.4927, 0.9324]], "relaxed_in": "r²SCAN+rVV10", "starting_structure": "a calculated one from the Alexandria database"}, "values": {"filled_shells": {"K 3p": {"electrons_per_atom": 6.0, "centre_eV": -13.02, "lower_mark_eV": -13.2, "upper_mark_eV": -12.9}, "Tl 6s": {"electrons_per_atom": 1.9, "centre_eV": -4.03, "lower_mark_eV": -5.2, "upper_mark_eV": -1.0}, "Tl 6p": {"electrons_per_atom": 0.8, "centre_eV": null, "lower_mark_eV": null, "upper_mark_eV": -1.6}, "Sn 5s": {"electrons_per_atom": 1.9, "centre_eV": -4.71, "lower_mark_eV": -8.6, "upper_mark_eV": -0.4}, "Sn 5p": {"electrons_per_atom": 1.4, "centre_eV": null, "lower_mark_eV": null, "upper_mark_eV": -1.3}, "Cl 3p": {"electrons_per_atom": 5.6, "centre_eV": -2.52, "lower_mark_eV": -4.3, "upper_mark_eV": -1.3}}, "shares_within_0.3_eV_of_the_valence_band_top_percent": {"Cl 3p": 51, "Sn 5s": 32, "Sn 5p": 13, "Tl 6s": 2, "Tl 6p": 1, "the rest": 2}, "shares_within_0.3_eV_of_the_conduction_band_bottom_percent": {"Sn 5p": 48, "Tl 6p": 27, "Cl 3p": 10, "Sn 5s": 1, "the rest": 14}, "shares_of_the_highest_filled_state_percent": {"Cl 3p": 48, "Sn 5s": 33, "Sn 5p": 15, "Tl 6s": 1, "the rest": 2}, "shares_of_the_lowest_empty_state_percent": {"Sn 5p": 58, "Tl 6p": 18, "Cl 3p": 8, "the rest": 16}}, "ground_state": {"method": "r²SCAN+rVV10", "program": "our DFT code", "energy_above_hull_meV_per_atom": 58, "magnetic_order": "none"}, "notes_on_the_results": {"notes": ["Part of Tl 6p lies far down, among the s bands, which pull its lower mark down to −14.6 eV, and can pull its centre too, which comes out at −4.90 eV, so neither is given as a value.", "Part of Sn 5p lies far down, among the s bands, which pull its lower mark down to −15.3 eV, and can pull its centre too, which comes out at −5.37 eV, so neither is given as a value.", "The highest energy at which K 3p holds most of the states is −12.84 eV, and the next band begins 2.25 eV above that.", "The remaining notes are on the crystal's structure and ground state.", "The crystal's relaxation moved far from the starting structure."]}, "run_times": {"this_property": ["Our DFT code, r²SCAN+rVV10 single point with density of states (18 atoms, 75 k-points, 605-point k-mesh for the density of states): 2.4 min on 16 vCPUs (Intel Xeon)."]}}